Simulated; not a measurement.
{"material": "amorphous In₁₅Sb₅Se₈₀", "family": "infrared chalcogenide glasses", "design": {"base": "Se", "second": "Sb", "second_percent": 5, "third": "In", "third_percent": 15, "fourth": null, "fourth_percent": 0}, "nominal_atomic_percent": {"In": 15.0, "Sb": 5.0, "Se": 80.0}, "method": "One cell of this glass. A learned potential (a NEP) made a melt of about 100 atoms at 1400 K. The DFT code then cooled it on r²SCAN+rVV10's own forces, from 1200 to 300 K at 14 K/ps under 0.3 GPa, at Γ, with large-core PAW datasets, a cutoff of 300 eV, a smearing of 0.15 eV, steps of 10 fs and a loose convergence of the electrons. It then relaxed the atoms and the volume at 0 K, with its usual datasets. One cell's values scatter about the glass's. The load was chosen to bring six trial glasses near their measured densities when a learned potential cooled them. So fast a quench leaves more disorder than a real glass has, and the composition may really crystallise or unmix. The DFT code calculated the cells in r²SCAN+rVV10 at Γ, without spin. A cell counts as relaxed if no force is over 0.15 eV/Å. A learned potential proposes how the ions follow a strain or a field, and directions in which it slides are pinned. That can leave one cell's modulus a fifth too high. The moduli are Voigt's averages, an upper bound. Neighbours are counted within 0.4 Å of the sum of their covalent radii but not across four-membered rings, and their means are over the atoms. The mean bond length averages each kind of bond's median. The formation energy is from the elements' crystals, in the same build and at the same cutoff but on their own k-meshes, with no correction. The electrons' responses are plain r²SCAN's. ε∞ and the Born charges are by perturbation theory, on a shifted 2×2×2 mesh. The spectrum is the DFT code's, of independent electrons on a 2×2×2 mesh, with the empty bands raised by HSE06's shift. Tauc's line is fitted where α is 100,000 to 400,000 per cm. The index is at 1550 nm, from that spectrum alone. The index leaves out the defects' absorption, below the Tauc gap or under 0.25 eV in r²SCAN. From that cut up to the foot of the range of Tauc's fit, or to 0.2 eV above the cut if that is higher, ε₂ is capped by a curve of Tauc's form, (1 − cut/E)², which is scaled to meet the spectrum there, so that ε₂ falls to zero with no step. That shape is a choice. The cut, and the share of ε₂ that the cap keeps, are the whole glass's. A nearly gapless cell's index can be a fifth from the others'.", "check_against_measurements": "None of these values has been checked against measurements.", "atoms_in_the_cell": {"In": 15, "Sb": 5, "Se": 80}, "density_g_per_cm3": 4.767, "youngs_modulus_gpa": null, "mean_coordination": 2.62, "mean_bond_length_angstrom": 2.538, "formation_energy_ev_per_atom": -0.169, "static_dielectric_constant": 14.889, "refractive_index": 2.799, "tauc_gap_ev": null, "bulk_modulus_gpa": null, "shear_modulus_gpa": null, "electronic_dielectric_constant": 8.157, "hse06_gap_between_levels_at_gamma_ev": 1.641, "failures": [], "structure_relaxed_by_dft": {"cubic_cell_side_angstrom": 14.443, "positions_angstrom": {"In": [[5.174, 14.438, 6.699], [10.92, 6.388, 7.253], [1.201, 7.25, 1.78], [10.825, 12.638, 4.83], [9.286, 4.071, 11.704], [8.117, 0.763, 9.424], [8.923, 1.7, 5.574], [7.885, 0.087, 12.934], [1.001, 0.53, 9.022], [5.6, 3.95, 5.242], [11.099, 7.916, 10.854], [11.878, 1.321, 13.401], [1.829, 3.889, 1.851], [6.676, 7.81, 10.953], [3.612, 8.261, 7.902]], "Sb": [[12.411, 4.555, 9.963], [8.629, 8.118, 4.523], [5.469, 10.364, 13.544], [4.348, 0.847, 10.848], [13.664, 13.381, 1.925]], "Se": [[2.612, 0.715, 6.831], [10.281, 0.498, 3.837], [1.785, 5.619, 3.879], [11.267, 10.165, 12.041], [0.852, 11.503, 1.189], [13.466, 13.015, 10.278], [12.82, 12.236, 6.484], [3.906, 4.226, 7.155], [11.479, 5.694, 12.197], [0.54, 4.524, 10.306], [7.771, 5.342, 5.765], [7.051, 9.314, 6.238], [13.94, 5.232, 4.626], [13.782, 8.72, 2.744], [3.679, 6.227, 11.511], [3.166, 9.096, 1.602], [0.717, 2.318, 11.22], [0.813, 9.744, 4.307], [3.879, 12.686, 2.539], [5.37, 13.776, 12.673], [2.698, 12.758, 0.426], [4.159, 8.168, 14.137], [2.575, 13.452, 10.399], [4.406, 8.218, 3.75], [9.639, 1.402, 0.316], [12.87, 9.451, 13.654], [9.656, 13.606, 10.912], [6.375, 1.457, 4.904], [9.554, 2.238, 7.976], [12.565, 13.257, 13.728], [6.101, 13.701, 8.958], [12.778, 7.163, 8.947], [9.472, 3.764, 0.075], [0.18, 8.958, 6.434], [1.253, 10.039, 11.125], [0.127, 13.413, 12.27], [4.362, 1.33, 0.558], [2.835, 11.631, 6.581], [3.763, 10.697, 8.568], [3.084, 1.771, 2.524], [12.793, 5.216, 2.628], [8.799, 11.898, 6.387], [7.098, 5.845, 12.658], [9.487, 4.257, 4.522], [8.843, 11.467, 10.101], [9.02, 5.246, 9.047], [2.302, 2.923, 6.021], [5.506, 7.471, 6.21], [14.354, 13.392, 5.182], [4.883, 6.452, 9.423], [8.65, 7.835, 0.34], [10.863, 8.442, 5.75], [1.494, 7.098, 7.054], [11.286, 2.116, 11.025], [13.722, 2.959, 14.156], [11.835, 11.768, 2.544], [8.854, 7.637, 9.412], [2.63, 2.249, 12.628], [5.446, 10.085, 10.981], [4.797, 12.215, 5.435], [6.536, 1.718, 1.353], [5.05, 4.586, 12.39], [5.893, 11.492, 2.321], [7.903, 9.349, 13.116], [7.538, 13.214, 2.144], [7.349, 2.279, 11.479], [5.873, 6.847, 2.655], [11.412, 4.157, 5.964], [13.258, 1.32, 7.816], [13.586, 2.985, 2.047], [4.855, 4.695, 2.813], [1.654, 5.549, 14.368], [8.754, 12.702, 0.205], [14.379, 10.842, 9.426], [7.228, 4.008, 1.24], [13.772, 1.268, 5.559], [10.054, 10.977, 8.196], [8.974, 10.268, 3.071], [10.27, 9.018, 1.522], [0.018, 8.385, 12.321]]}}, "notes_on_the_results": {"why_null": "Values of tauc_gap_ev that aren't known to be sound are left out. Values of youngs_modulus_gpa, bulk_modulus_gpa and shear_modulus_gpa that aren't known to be sound are left out."}, "run_times": ["melt and quench on a learned NEP in LAMMPS, and an anneal on PET-MAD-S 1.6, of which only 4 hot melts are used here, 6 runs (100 atoms): 869 to 1,574 s each on 4 vCPUs (AMD EPYC).", "r²SCAN+rVV10 dynamics in the DFT code, for one of a quench's four stages, 16 runs (100 atoms): 180 to 268 s each on one H100.", "r²SCAN+rVV10 relaxation, 4 runs (100 atoms): 74 to 189 s each on 8 vCPUs (AMD EPYC).", "r²SCAN optical spectrum and HSE06 levels in the DFT code, 4 runs (100 atoms): 141 to 160 s each on 16 vCPUs (AMD EPYC).", "r²SCAN+rVV10 elastic constants in the DFT code, with the ions' moves proposed by the learned potential PET-MAD-S 1.6, 4 runs (100 atoms): 175 to 257 s each on 16 vCPUs (AMD EPYC, Intel Xeon).", "r²SCAN response to a field in the DFT code, 4 runs (100 atoms): 21 to 22 s each on one H100.", "r²SCAN+rVV10 force constants in the DFT code, along moves proposed by the learned potential PET-MAD-S 1.6, 4 runs (100 atoms): 151 to 212 s each on 16 vCPUs (AMD EPYC)."]}